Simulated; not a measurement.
{"formula": "GaAlN2", "space_group": "I-42d", "property": "point defect", "of": {"defect": "N on Ga's site"}, "method": {"name": "HSE06 supercell at one k-point, with the atoms held where r²SCAN left them after a search in PBEsol, and corrected for its size", "program": "VASP 6.6.1, with our DFT code for the band gap and the permittivities, and pydefect 0.10.1 for the correction", "known_error": "This sort of defect wasn't checked systematically, but donors' levels deeper than 0.1 eV were 0.3 eV from measured ones on average, and anion vacancies' 0.5 eV."}, "notes": ["VASP then ran HSE06 on six of the defect's structures and on the perfect cell, with the atoms held. Those are the states that were stable in r²SCAN or might become so, and the hybrid hasn't tested any other charge. The valence-band top is the perfect cell's highest level, moved by r²SCAN's step from its k-point to the true top, and the gap of 4.2 eV is HSE06's by our DFT code.", "Only the nearest neighbours are listed, so longer bonds may be left out.", "The remaining notes are on the crystal's structure and ground state.", "The gap in r²SCAN is typically 20 to 30% too narrow, by our tests."], "caution": "Some of these results are doubtful; see the notes after them.", "structure": {"cell": {"a": 4.432, "c": 8.871}, "sites": [["Ga", "4a", 0, 0, 0], ["Al", "4b", 0, 0, 0.5], ["N", "8d", 0.2626, 0.25, 0.125]], "relaxed_in": "r²SCAN", "starting_structure": "a calculated one from the Alexandria database"}, "values": {"host_band_gap_eV": 4.23, "stable_charges": null, "transition_levels": [{"charges": "+2/+1", "above_valence_band_eV": 1.1, "below_conduction_band_eV": 3.14}, {"charges": "+1/0", "above_valence_band_eV": 2.08, "below_conduction_band_eV": 2.15}, {"charges": "0/-1", "above_valence_band_eV": 2.55, "below_conduction_band_eV": 1.68}, {"charges": "-1/-3", "above_valence_band_eV": null, "below_conduction_band_eV": null}]}, "ground_state": {"method": "r²SCAN", "program": "our DFT code", "energy_above_hull_meV_per_atom": 14, "magnetic_order": "none"}, "notes_on_the_results": {"notes": ["Charges from +2 to −4 were calculated, in a supercell of 80 atoms whose images lie 9.9 Å apart. There, at one mean-value k-point, away from Γ, VASP relaxed 24 defect structures with PBEsol, and then, with r²SCAN, the best at each charge that the defect held. A relaxation stops, often at its first step in the second functional, once it is predicted to gain under 4 meV more in the first or 8 meV in the second, and that gain is counted. One that runs out of steps may have up to 50 meV left. The size correction (after Kumagai and Oba) uses a static permittivity of 8.9.", "At a charge of −2 it was run only without spin, between two states that have spin. So a lower state there may have been missed, and the level that skips it isn't settled.", "As the Fermi level rises through the gap, the defect's charge seems to go from +2 to +1, then 0, then −1, then −3. (+2/+1) lies 1.10 eV above the valence-band top and 3.14 eV below the conduction-band bottom. (+1/0) lies 2.08 eV above the valence-band top and 2.15 eV below the conduction-band bottom. (0/−1) lies 2.55 eV above the valence-band top and 1.68 eV below the conduction-band bottom. (−1/−3) isn't settled, and came out 3.90 eV above the valence-band top and 0.33 eV below the conduction-band bottom. It takes more than one electron at once (negative U), and there the charge −2 lies 0.20 eV higher.", "Counting from the valence-band top, the study from r²SCAN's energies, in the same gap, has (+2/+1) at 0.99 eV; (+1/0) at 2.18 eV; (0/−1) at 2.44 eV; (−1/−3) at 3.91 eV.", "At a charge of +2, it has 4 N at 1.56 Å, where Ga had 4 N at 1.95 Å. At a charge of +1, with one unpaired electron and 83% of the atoms' spin on two N, it has 3 N at 1.50 Å, where Ga had 4 N at 1.95 Å (of which 1 N is now 2.42 Å away), and lies 0.3 Å off the site. At a charge of 0, it has 3 N at 1.55 Å, where Ga had 4 N at 1.95 Å (of which 1 N is now 3.02 Å away), and lies 0.9 Å off the site. At a charge of −1, with one unpaired electron and 65% of the atoms' spin on one N, it has 2 N at 1.49 Å, where Ga had 4 N at 1.95 Å (of which 2 N are now 2.44 to 3.07 Å away), and lies 1.0 Å off the site. At a charge of −3, with one unpaired electron and 66% of the atoms' spin on one N, it has 1 N at 1.44 Å, where Ga had 4 N at 1.95 Å (of which 3 N are now 2.56 to 3.14 Å away), and lies 1.5 Å off the site.", "At a charge of −3, HSE06 leaves a force of 0.8 eV/Å, net of any in the perfect cell, on an atom, so that state might gain up to some tenths of an eV by relaxing.", "HSE06 often makes so wide a gap too narrow, by a few tenths of an eV or, in the widest, by over 2 eV, so levels may lie further from one edge or both than is given, and one just inside the true gap may be missed.", "The remaining notes are on the crystal's structure and ground state.", "Another structure of this formula, one from the Materials Project in space group P3m1, lies 6 meV per atom below the crystal."]}, "run_times": {"this_property": ["Our DFT code, r²SCAN single point (8 atoms, 5×5×5 k-mesh): 5 s on 4 vCPUs (AMD EPYC).", "Our DFT code, HSE06 single point with band energies (8 atoms, 75 k-points, bands at 1 k-point): 14 s on 16 vCPUs (AMD EPYC).", "Our DFT code, r²SCAN single point with band energies (8 atoms, 245 k-points, bands at 4 k-points): 5 s on 4 vCPUs (AMD EPYC).", "Our DFT code, r²SCAN DFPT Γ-point phonons, permittivity and Born charges with their ground state (8 atoms, 5×5×5 k-mesh, further k-points of its own for the field's response): 22 s on 4 vCPUs (AMD EPYC).", "pydefect, finite-size charge corrections, 31 runs: 2 to 6 s each on 4 vCPUs, summing to 76 s.", "Its runs, timed or not, include those on the perfect crystal, and the semilocal search for the defect's structures."]}}